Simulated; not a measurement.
{"formula": "FePt3", "space_group": "Cmmm", "property": "Bader charges", "method": {"name": "r²SCAN, with Bader's analysis of the density", "program": "our DFT code", "known_error": "In our tests on over 100 crystals, our DFT code's and VASP's mean charges of an element differed by 0.01 e in the median, and by about 0.3 e at most, in perchlorates, where our DFT code's match a calculation with all the electrons."}, "notes": ["Sites are numbered by element in the order of the structure's list, and are given only where an element's atoms differ by 0.05 e or more.", "A Bader charge is not an oxidation state: in a salt it's usually smaller, and in an alloy it also counts how the atoms share the space.", "Our own script averages the atoms' charges, and gives any maximum of the density on a bond between two like atoms of a non-metal or metalloid to those atoms.", "Electrons between the atoms, as in an electride, count as an atom's unless the density has a maximum there.", "The values leave out spin–orbit coupling.", "The remaining notes are on the crystal's structure and ground state.", "r²SCAN puts the magnetic metals Cr, Fe and Co too low in energy beside many of their compounds, so one that has been made can seem unstable, most of all where that element is among its competing phases.", "r²SCAN can give a metal moments that are too large, or that the real one lacks, and can choose the wrong order."], "structure": {"cell": {"a": 5.472, "b": 7.787, "c": 2.765}, "sites": [["Fe", "2a", 0, 0, 0], ["Pt", "2b", 0.5, 0, 0], ["Pt", "4f", 0.25, 0.25, 0.5]], "relaxed_in": "r²SCAN", "starting_structure": "a calculated one from the Alexandria database"}, "values": {"mean_charges_e": {"Fe": 0.9, "Pt": -0.3}, "charges_of_unlike_sites_e": {"Pt1": -0.18, "Pt2": -0.36}, "mean_basin_volumes_Å3": {"Fe": 10.2, "Pt": 16.2}}, "ground_state": {"method": "r²SCAN", "program": "our DFT code", "energy_above_hull_meV_per_atom": 79, "magnetic_order": "ferromagnetic"}, "notes_on_the_results": {"notes": ["The remaining notes are on the crystal's structure and ground state.", "The crystal lies 79 meV per atom above another structure of this formula, a measured one (COD 9013737) in space group Pm-3m."]}, "run_times": {"this_property": ["Our DFT code, r²SCAN single point with Bader charges (4 atoms, 3,456 k-points, spin-polarised): 37 s on 16 vCPUs (AMD EPYC)."]}}